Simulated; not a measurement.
{"formula": "Tl2MnI2Br2", "space_group": "C2/m", "property": "effective masses", "method": {"name": "r²SCAN+U+rVV10 without spin–orbit coupling or phonons, as the bare bands' conductivity masses, averaged over each edge's carriers at 300 K", "program": "The DFT code and BoltzTraP2 26.3.1", "known_error": "We have no test on magnets, whose masses depend strongly on the functional and the U."}, "notes": ["The layers lie in the ab plane.", "A carrier's mass is the harmonic mean over directions.", "The distance to the next band is the least at one k-point, among the states within 0.1 eV of the edge.", "The masses are averaged over magnetic domains.", "Spin–orbit coupling on its heavy atoms can change the masses markedly.", "The moments are held in their order, which a real crystal may have lost at 300 K. Another order, even of nearly the same energy, can halve or double a heavy mass.", "These masses can depend strongly on the U, and with the same U two codes differed by a quarter in one of our tests. Real carriers in such a crystal may hop as small polarons, which are left out.", "The remaining notes are on the crystal's structure and ground state.", "In our tests on five chlorides and bromides, the gap in r²SCAN with a U was up to 1.5 eV too narrow.", "With spin–orbit coupling a gap in r²SCAN+U+rVV10 is usually too narrow, so it needn't be nearer the real one than the gap without.", "r²SCAN+U+rVV10 can choose the wrong magnetic order, or give one to a crystal that really has none."], "structure": {"cell": {"a": 15.901, "b": 4.323, "c": 8.271, "beta": 120.97}, "sites": [["Tl", "4i", 0.1438, 0, 0.6922], ["Mn", "2a", 0, 0, 0], ["I", "4i", 0.4683, 0, 0.7267], ["Br", "4i", 0.1872, 0, 0.1199]], "relaxed_in": "r²SCAN+U+rVV10 (U = 1.7 eV on Mn)", "starting_structure": "a calculated one from the Alexandria database"}, "values": {"electron_mass_mₑ": 0.71, "electron_masses_by_direction_mₑ": {"along b": 0.58, "at 19° from the normal to the ab plane": 0.66, "at 19° from a": 1.0}, "electron_mass_within_layers_mₑ": 0.73, "electron_density_of_states_mass_mₑ": 1.5, "effective_density_of_conduction_states_at_300_K_per_cm3": 4.7e+19, "distance_to_the_next_conduction_band_of_its_spin_eV": 0.18, "hole_mass_mₑ": 0.78, "hole_masses_by_direction_mₑ": {"along b": 0.68, "at 8° from the normal to the ab plane": 0.76, "at 8° from a": 0.94}, "hole_mass_within_layers_mₑ": 0.79, "hole_density_of_states_mass_mₑ": 1.2, "effective_density_of_valence_states_at_300_K_per_cm3": 3.2e+19, "distance_to_the_next_valence_band_of_its_spin_eV": 0.21}, "ground_state": {"method": "r²SCAN+U+rVV10", "program": "dft", "energy_above_hull_meV_per_atom": 56, "magnetic_order": "antiferromagnetic"}, "notes_on_the_results": {"notes": ["The magnetic cell is twice as large as the crystal's primitive cell. That folds the bands, so the next band can be the same one, brought from another wavevector."]}, "run_times": {"this_property": ["r²SCAN+U+rVV10 single point with band energies, 6 runs (14 atoms, 96 k-points, spin-polarised): from 21 s (bands at 1 k-point) to 1.7 min (bands at 320 k-points) on 16 vCPUs (Intel Xeon), summing to 7.4 min.", "BoltzTraP2, band interpolation and Boltzmann transport (14 atoms, 10 bands, 563 irreducible k-points): 9 s on 4 vCPUs (Intel Xeon).", "Together these used 2.0 vCPU-hours."]}}